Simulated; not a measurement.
{"formula": "CaB6", "space_group": "Pm-3m", "property": "the elastic constants, and the bulk, shear and Young's moduli", "method": {"name": "small strains, starting from the crystal as relaxed in r²SCAN+rVV10", "program": "our DFT code", "run_in": "r²SCAN+rVV10", "as_run": ["Our DFT code strained the relaxed crystal, in r²SCAN+rVV10."], "in_general": "The cell is strained slightly along each independent direction, its atoms are relaxed, and the elastic constants are read from the stresses, in the ground state's own method and magnetic order. The moduli are Hill's means for a dense polycrystal at 0 K. They say how a perfect crystal gives at first, and nothing of when it yields or breaks. Our DFT code, VASP or ABINIT gives the forces and stresses, and our own scripts fit the constants to them. Outside our DFT code they also relax the atoms, and they correct VASP's stress for its cutoff."}, "notes": ["Our DFT code strained the relaxed crystal, in r²SCAN+rVV10."], "caution": "Some of these results are doubtful; see the notes after them.", "values": {"bulk_modulus_in_GPa": 157, "shear_modulus_in_GPa": 92, "Young's_modulus_in_GPa": 232}, "structure": {"cell": {"a": 4.131}, "sites": [["Ca", "1a", 0, 0, 0], ["B", "6f", 0.2016, 0.5, 0.5]], "relaxed_in": "r²SCAN+rVV10", "starting_structure": "a measured one from the Crystallography Open Database"}, "notes_on_the_results": {"notes": ["Elastic constants in GPa (atoms relaxed under strains of about 2%): C₁₁ = 458, C₁₂ = 6.5, C₄₄ = 45.8.", "A polycrystal, by Hill's mean: bulk modulus 157 GPa, shear modulus 92.5 GPa, Young's modulus 232 GPa, Poisson's ratio 0.25. The crystal is so anisotropic that the mean is only a rough guide, since Reuss's and Voigt's bounds put the shear modulus between 67.2 and 118 GPa."]}, "run_times": {"this_calculation": ["Our DFT code, r²SCAN+rVV10 relaxation in a fixed cell for the elastic constants, 2 runs (7 atoms, 16×16×16 k-mesh, 5 steps): 28 to 31 s each on 16 vCPUs."]}}